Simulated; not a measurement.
{"formula": "MnCr(PO4)2", "space_group": "P2_1/m", "property": "electronic permittivity and Born charges", "method": {"name": "HSE06 perturbation theory, with the ions held, on the structure from r²SCAN+U (U = 1.7 eV on Mn and 1 eV on Cr), in its magnetic order", "program": "dft", "known_error": "In our tests of HSE06 on 15 magnetic insulators, beside four in which it gave no value or didn't finish, the electronic permittivity was typically 6% from the measured one, and no crystal's mean error was much over 10%, except in two compounds of Eu, whose values were 20 and 51% too high."}, "notes": ["The indices and the reflectance, at normal incidence, hold well below the gap and above the vibrations, and the polarisability is by Clausius and Mossotti's relation. A single permittivity is a mean over directions, and the single index and the reflectance follow from the mean electronic permittivity. The principal indices are listed lowest first, and the birefringence is their spread.", "Tensors have x along a and y in the plane of a and b, and a Born tensor is that of the atom at its site's listed position, with a row for each direction of the field. An element's sites are numbered in the structure's order.", "The structure's stability wasn't tested in HSE06.", "The remaining notes are on the crystal's structure and ground state.", "In our tests on oxides, the gap in r²SCAN with a U missed measured ones by 0.5 eV on average, and was about as often too wide as too narrow.", "r²SCAN+U can choose the wrong magnetic order, or give one to a crystal that really has none."], "caution": "Some of these results are doubtful; see the notes after them.", "structure": {"cell": {"a": 4.744, "b": 5.758, "c": 9.669, "beta": 91.8}, "sites": [["Mn", "2e", 0.0762, 0.25, 0.224], ["Cr", "2e", 0.4425, 0.25, 0.7262], ["P", "2e", 0.619, 0.25, 0.4101], ["P", "2e", 0.8914, 0.25, 0.9094], ["O", "2e", 0.2029, 0.25, 0.8854], ["O", "2e", 0.2977, 0.25, 0.3839], ["O", "2e", 0.6751, 0.25, 0.5648], ["O", "2e", 0.8378, 0.25, 0.0638], ["O", "4f", 0.2406, 0.5397, 0.6626], ["O", "4f", 0.2703, 0.5454, 0.1651]], "relaxed_in": "r²SCAN+U (U = 1.7 eV on Mn and 1 eV on Cr)", "starting_structure": "a calculated one from the Materials Project"}, "values": {"electronic_permittivity": 3.53, "refractive_index": 1.88, "principal_refractive_indices": [1.813, 1.86, 1.96], "birefringence": 0.147, "reflectance_below_the_gap": 0.093, "electronic_polarisability_Å3_per_formula_unit": 14.4, "electronic_permittivity_tensor": [[3.41, 0, 0.23], [0, 3.46, 0], [0.23, 0, 3.72]], "born_charges_e": [{"site": "Mn", "mean": 3.61, "tensor": [[3.4, 0, 0.27], [0, 3.71, 0], [0.64, 0, 3.72]]}, {"site": "Cr", "mean": 3.46, "tensor": [[3.33, 0, 0.06], [0, 3.55, 0], [-0.33, 0, 3.49]]}, {"site": "P1", "mean": 4.04, "tensor": [[3.85, 0, -0.39], [0, 3.88, 0], [0.86, 0, 4.4]]}, {"site": "P2", "mean": 3.98, "tensor": [[3.61, 0, 0.8], [0, 3.45, 0], [-0.39, 0, 4.88]]}, {"site": "O1", "mean": -1.76, "tensor": [[-2.51, 0, 0.71], [0, -1.0, 0], [1.06, 0, -1.76]]}, {"site": "O2", "mean": -1.8, "tensor": [[-2.6, 0, -0.83], [0, -1.0, 0], [-1.39, 0, -1.81]]}, {"site": "O3", "mean": -1.91, "tensor": [[-1.22, 0, 0.27], [0, -1.07, 0], [0.19, 0, -3.42]]}, {"site": "O4", "mean": -1.99, "tensor": [[-1.2, 0, -0.67], [0, -1.03, 0], [-0.3, 0, -3.74]]}, {"site": "O5", "mean": -1.87, "tensor": [[-1.67, 0.14, 0.43], [0.05, -2.55, 0.66], [0.25, 0.37, -1.39]]}, {"site": "O6", "mean": -1.94, "tensor": [[-1.66, -0.19, -0.54], [-0.33, -2.69, 0.43], [-0.42, 0.3, -1.48]]}]}, "ground_state": {"method": "r²SCAN+U", "program": "dft", "energy_above_hull_meV_per_atom": 26, "magnetic_order": "antiferromagnetic"}, "notes_on_the_results": {"notes": ["Where the gap without exact exchange is narrow or closed, as it is here, HSE06's electronic permittivity can be far off."]}, "run_times": {"this_property": ["HSE06 single point (24 atoms, 36 k-points, spin-polarised): 7.0 min on 16 vCPUs (Intel Xeon).", "HSE06 DFPT permittivity and Born charges with their ground state (24 atoms, 36 k-points, further k-points of its own for the field's response, spin-polarised): 13 min on 32 vCPUs (Intel Xeon).", "Together these used 8.7 vCPU-hours."]}}